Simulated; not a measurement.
{"formula": "Tl4PbTe3", "space_group": "I4/mcm", "property": "an insulator's quasiparticle gap, as photoemission measures it", "method": {"name": "a repeat of G₀W₀, starting from the crystal as relaxed in r²SCAN+rVV10", "program": "VASP 6.6.1", "settings": {"start": "r²SCAN"}, "as_run": ["G₀W₀ was repeated only on a coarser k-mesh and with the smaller bases, with no estimate of the repeat's own error. The corrections for finer meshes and for the largest basis are our DFT code's in both results, and are unchecked."], "by_quantity": ["band gap, least direct gap: G₀W₀ from r²SCAN"], "the_first_calculation_in_general": "One step of many-body perturbation theory corrects a starting functional's band edges for screened exchange and correlation. Excitons, phonons and spin–orbit coupling, which usually lower absorption edges, are left out. Started from r²SCAN it averaged 0.1 eV above 24 simple solids' measured gaps, and started from HSE06 0.3, scattering by 0.2. From r²SCAN, shallow filled d levels left gaps too narrow, by 1.4 eV in CuCl and 0.5 in ZnO, probably partly because our basis is incomplete. Our DFT code calculates the quasiparticle levels. Our own scripts extrapolate them in plane waves and k-points, interpolate the corrections onto the crystal's denser bands, and for heavy atoms may estimate spin–orbit coupling from its effect in r²SCAN."}, "notes": ["VASP repeated G₀W₀ from r²SCAN on the ground state's structure, with its own PAW files, on 1 k-point. VASP also repeated the runs that extrapolate the basis, up to a cutoff of 165 eV in the screening, on a coarse mesh. The corrections for finer meshes and higher cutoffs are our DFT code's."], "caution": "Some of these results are doubtful; see the notes after them.", "structure": {"cell": {"a": 8.87, "c": 13.137}, "sites": [["Tl", "16l", 0.146, 0.646, 0.1605], ["Pb", "4c", 0, 0, 0], ["Te", "4a", 0, 0, 0.25], ["Te", "8h", 0.3356, 0.8356, 0]], "relaxed_in": "r²SCAN+rVV10", "starting_structure": "a measured one from the Crystallography Open Database"}, "values": {"band_gap_by_G₀W₀_from_r²SCAN_in_eV": 0.65, "least_direct_gap_by_G₀W₀_from_r²SCAN_in_eV": 0.65, "excess_of_the_least_direct_gap_over_the_band_gap_by_G₀W₀_from_r²SCAN_in_eV": 0}, "notes_on_the_results": {"notes": ["Band gap by G₀W₀: 0.65 eV with VASP's runs in place of those of our DFT code, against 0.62 from our DFT code alone.", "G₀W₀ was repeated only on a coarser k-mesh and with the smaller bases, with no estimate of the repeat's own error. The corrections for finer meshes and for the largest basis are our DFT code's in both results, and are unchecked."]}, "run_times": {"this_calculation": ["VASP, G₀W₀@r²SCAN quasiparticle energies with their ground state, 2 runs (16 atoms, 1 k-point): 8.7 min (1,344 bands, 100 eV screening cutoff) and 11 min (1,440 bands, 105 eV screening cutoff) on 16 vCPUs.", "VASP, G₀W₀@r²SCAN quasiparticle energies with their ground state (16 atoms, 1 k-point, 2,640 bands, 165 eV screening cutoff): 17 min on 60 vCPUs (Intel Xeon).", "Together these used 23 vCPU-hours."]}}